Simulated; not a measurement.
{"formula": "MgZrInAl", "space_group": "Pmmm", "property": "optical response and colour of a metal", "method": {"name": "r²SCAN", "program": "dft", "known_error": "In our tests on 21 metals, its reflectance near 633 nm missed the measured one by 4 percentage points in the median, but by 19 to 28 in copper, TiN and AuAl₂, and in an earlier test by 38 in VN."}, "notes": ["The spectrum is that of independent particles, without local fields or spin–orbit coupling. The free electrons' damping isn't calculated, but taken as 0.1 eV. The transitions between bands are smeared by 0.1 eV, and their lifetimes, which would smooth peaks and dips, are left out.", "A reflectance is a flat surface's at normal incidence, and the colour is that of its mirror reflection in daylight. They and ε are means over polarisations. The film is free-standing and has that mean ε, and the sunlight is AM1.5G. The sphere is far smaller than the wavelength, and a value for a range is a mean over photon energy.", "The lowest plasmon is taken as the first energy at which ε₁ rises through zero with an ε₂ under 2, or under 5 if that zero is sharp. The strongest peak of energy loss can lie far higher. Over 8 eV ε₁ often grazes zero, so the plasmon can be many eV wide, and another zero could have counted. Its energy hasn't been tested against measurement."], "values": {"unscreened_plasma_energy_of_free_electrons_eV": 4.85, "least_unscreened_plasma_energy_over_polarisations_eV": 4.46, "polarisation_of_plasmon_and_onset": "along a", "lowest_plasmon_eV": 14.03, "interband_onset_eV": null, "reflectance_percent": {"450 nm": 51, "550 nm": 54, "633 nm": 53, "650 nm": 52}, "permittivity_at_633_nm": {"ε1": 6.7, "ε2": 23}, "interband_ε2": {"0.5 eV": 18, "0.75 eV": 17, "1 eV": 17, "1.25 eV": 16, "1.5 eV": 17, "2 eV": 23, "3 eV": 15, "5 eV": 13}, "colour_CIELAB": {"L*": 78, "a*": 0, "b*": 2, "C*": 2}, "sunlight_absorbed_by_an_opaque_piece_percent": 46, "daylight_through_a_10_nm_film_percent": 21, "width_of_hyperbolic_range_eV": 0.0, "absorption_of_a_small_sphere_in_water_um2_per_um3": {"400 to 700 nm": 13, "700 to 1350 nm": 6.0}, "mean_interband_ε2_from_800_to_2500_nm": 17}, "structure": {"cell": {"a": 4.223, "b": 4.272, "c": 4.398}, "sites": [["Mg", "1a", 0, 0, 0], ["Zr", "1g", 0, 0.5, 0.5], ["In", "1f", 0.5, 0.5, 0], ["Al", "1d", 0.5, 0, 0.5]], "relaxed_in": "r²SCAN", "starting_structure": "a calculated one from the Alexandria database"}, "ground_state": {"method": "r²SCAN", "program": "dft", "energy_above_hull_meV_per_atom": 48, "magnetic_order": "none"}, "notes_on_the_results": {"notes": ["The free electrons' plasma energy is 4.85 eV (5.1 along a, 5.0 along b and 4.5 along c). The plasmon is given for light polarised along a, where the crystal conducts best. That polarisation's ε₁ first rises through zero at 1.28 eV, but with an ε₂ of 23 that is too damped to count as a plasmon. The lowest zero that is sharp, or has little loss, is the plasmon at 14.03 eV.", "Up to 8 eV, the mean ε₂ of the transitions between bands has a local peak of 23 at 2.0 eV. For light polarised along a, the ε₂ of the transitions between bands is already over 1 at 0.3 eV, the lowest energy that is looked at, so no onset is given. A clear window, in which it stays under 1 just above the plasmon, is looked for only where the plasmon lies under 5 eV.", "At 633 nm, depending on the polarisation, it reflects 54% along a, 50% along b and 55% along c, a contrast of 5 points.", "The absorption of a small sphere of it in water has no strong, clear peak between 0.5 and 5 eV, but rises to 41 μm² per μm³ by 5 eV. The sphere's plasmon needs ε₁ near −3.5 and a small ε₂.", "From 2.00 eV to 5.01 eV, ε₁ is negative for one polarisation and positive for another, and that is the widest of several such stretches. But to count as hyperbolic it has to be larger in size than ε₂ in both, and no such range is 0.05 eV wide. Within that stretch it comes nearest at 3.04 eV, where ε is −1.7 + 13i along a, 2.8 + 16i along b and −3.0 + 17i along c."]}, "run_times": {"this_property": ["r²SCAN single point with independent-particle optics (4 atoms, 686 k-points, 49 bands, k·p interpolation between the k-points): 43 s on 4 vCPUs (AMD EPYC)."]}}